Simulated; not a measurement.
{"formula": "Ti2AlN", "space_group": "P6_3/mmc", "property": "dilute substitutional solute", "of": {"solute": "Bi"}, "method": {"name": "r²SCAN supercell, relaxed in a fixed cell and corrected for its strain", "program": "dft", "known_error": "In pure non-magnetic metals, plain r²SCAN missed 22 measured heats of solution by 0.13 eV on average and up to 0.5, 32 changes of volume by 0.6 Å³ and up to 3.8, with transition metals' the worst, and 18 bindings with a vacancy by 0.07 eV and up to 0.2, and all three heats at saturation were 0.3 to 0.7 eV too high; no compound was checked."}, "notes": ["One atom of Bi took the place of one of Al or Ti or N in a supercell of 96 atoms that repeats every 10.3 Å, and the atoms were relaxed in the fixed cell. Each of three unlike sites was calculated.", "No site between the atoms was calculated. Each relaxation kept its starting symmetry, so a lower form with less would have been missed. Zero-point motion and the entropy of vibrations are left out."], "structure": {"cell": {"a": 2.976, "c": 13.622}, "sites": [["Ti", "4f", "1/3", "2/3", 0.5856], ["Al", "2c", "1/3", "2/3", 0.25], ["N", "2a", 0, 0, 0]], "relaxed_in": "r²SCAN", "starting_structure": "a calculated one from the Materials Project"}, "values": {"replaces": "Al", "heat_of_solution_from_its_element_eV": 0.21, "chemical_potential_of_the_replaced_atom_for_that_heat_from_its_element_eV": -0.78, "heat_of_solution_at_saturation_eV": 0.3, "change_of_volume_Å3_per_solute_atom": 5.3}, "ground_state": {"method": "r²SCAN", "program": "dft", "energy_above_hull_meV_per_atom": 0, "magnetic_order": "none"}, "notes_on_the_results": {"notes": ["Its heat of solution on Al is 0.21 eV, counted from rhombohedral Bi (space group R-3m). That is for the growth of the host that favours the solute most, with a chemical potential, counted from the element at 0 K, of −0.78 eV for Al, in equilibrium with solid Ti₂N from the Materials Project. It would be 3.93 eV on Ti and 7.59 eV on N, in the growth that favours each. So those differences aren't site preferences. In a growth in which the host is poorest in Al, the Bi prefers the site of Al to that of Ti by 4.21 eV. In a growth in which the host is poorest in Ti, the Bi prefers the site of Al to that of Ti by 3.23 eV. In a growth in which the host is poorest in N, the Bi prefers the site of Al to that of Ti by 4.14 eV. At saturation the heat on Al is 0.30 eV, with chemical potentials, counted from the elements at 0 K, of 0.00 eV for Bi and −0.69 eV for Al, in equilibrium with elemental Bi, solid Ti₈Bi₉ from the Materials Project and solid Ti₆N₅ from Alexandria. That heat depends on how stable solid Ti₆N₅ really is, for which only a predicted structure was used. The higher that is, the less dissolves.", "Relaxing moves the nearest atoms: 6 Ti by 0.03 Å outwards on average; 6 Al by 0.14 Å outwards on average. By the cell's stress and the host's bulk modulus, each atom of Bi would swell the crystal by 5.3 Å³, or 41% of a mean atom's volume. No moment was put on the solute."]}, "run_times": {"this_property": ["Choice of a supercell: 2 s on 16 vCPUs (Intel Xeon).", "r²SCAN single point, 3 runs (8 atoms, 2,160 k-points): 15 to 16 s each on 4 vCPUs, summing to 46 s.", "r²SCAN single point, 6 runs (96 atoms): from 64 s (18 k-points, spin-polarised) to 3.8 min (180 k-points) on 16 vCPUs (AMD EPYC), summing to 12 min.", "r²SCAN relaxation in a fixed cell, 6 runs (96 atoms, 18 k-points): from 42 s (4 steps) to 1.9 min (9 steps) on 16 vCPUs (AMD EPYC), summing to 7.5 min.", "Together these used 5.2 vCPU-hours.", "Its runs, timed or not, include those on the perfect crystal, but not any shared ones behind its elements' energies and its competing phases."]}}